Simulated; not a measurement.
{"formula": "Sc6RuP2", "space_group": "P-62m", "property": "optical response and colour of a metal", "method": {"name": "r²SCAN", "program": "dft", "known_error": "In our tests on 21 metals, its reflectance near 633 nm missed the measured one by 4 percentage points in the median, but by 19 to 28 in copper, TiN and AuAl₂, and in an earlier test by 38 in VN."}, "notes": ["The spectrum is that of independent particles, without local fields or spin–orbit coupling. The free electrons' damping isn't calculated, but taken as 0.1 eV. The transitions between bands are smeared by 0.1 eV, and their lifetimes, which would smooth peaks and dips, are left out.", "A reflectance is a flat surface's at normal incidence, and the colour is that of its mirror reflection in daylight. They and ε are means over polarisations. The film is free-standing and has that mean ε, and the sunlight is AM1.5G. The sphere is far smaller than the wavelength, and a value for a range is a mean over photon energy. The dip is the lowest clear local minimum from 390 to 750 nm, and its place is only rough.", "These are the figures of the magnetic order that is given, and can change much with that order. The plasma energy and colour can be far off if the moments are false.", "The lowest plasmon is taken as the first energy at which ε₁ rises through zero with an ε₂ under 2, or under 5 if that zero is sharp. The strongest peak of energy loss can lie far higher. Over 8 eV ε₁ often grazes zero, so the plasmon can be many eV wide, and another zero could have counted. Its energy hasn't been tested against measurement."], "caution": "The crystal's structure or ground state is in some doubt; see the notes after the results.", "structure": {"cell": {"a": 7.209, "c": 3.852}, "sites": [["Sc", "3f", 0.4119, 0, 0], ["Sc", "3g", 0.7483, 0, 0.5], ["Ru", "1a", 0, 0, 0], ["P", "2d", "1/3", "2/3", 0.5]], "relaxed_in": "r²SCAN", "starting_structure": "a calculated one from the Open Quantum Materials Database"}, "values": {"unscreened_plasma_energy_of_free_electrons_eV": 1.91, "least_unscreened_plasma_energy_over_polarisations_eV": 1.65, "polarisation_of_plasmon_and_onset": "along c", "lowest_plasmon_eV": 15.85, "interband_onset_eV": null, "reflectance_percent": {"450 nm": 42, "550 nm": 36, "633 nm": 45, "650 nm": 48}, "permittivity_at_633_nm": {"ε1": -0.24, "ε2": 11}, "dip_in_reflectance": {"wavelength_nm": 540, "reflectance_percent": 36}, "interband_ε2": {"0.5 eV": 50, "0.75 eV": 43, "1 eV": 26, "1.25 eV": 26, "1.5 eV": 25, "2 eV": 11, "3 eV": 12, "5 eV": 8.3}, "plasmonic_quality_−ε1/ε2_at_633_nm": 0.02, "colour_CIELAB": {"L*": 68, "a*": 7, "b*": -3, "C*": 8}, "sunlight_absorbed_by_an_opaque_piece_percent": 50, "daylight_through_a_10_nm_film_percent": 40, "width_of_hyperbolic_range_eV": 0.0, "absorption_of_a_small_sphere_in_water_um2_per_um3": {"400 to 700 nm": 16, "700 to 1350 nm": 5.9}, "mean_interband_ε2_from_800_to_2500_nm": 32}, "ground_state": {"method": "r²SCAN", "program": "dft", "energy_above_hull_meV_per_atom": 56, "magnetic_order": "ferromagnetic", "kind_of_order_is_decided_in_this_method": false}, "notes_on_the_results": {"notes": ["The free electrons' plasma energy is 1.91 eV (1.6 across c and 2.4 along c). The plasmon is given for light polarised along c, where the crystal conducts best. That polarisation's ε₁ first rises through zero at 1.04 eV, but with an ε₂ of 23 that is too damped to count as a plasmon. The lowest zero that is sharp, or has little loss, is the plasmon at 15.85 eV.", "Up to 8 eV, the mean ε₂ of the transitions between bands has a local peak of 14 at 3.4 eV. For light polarised along c, the ε₂ of the transitions between bands is already over 1 at 0.3 eV, the lowest energy that is looked at, so no onset is given. A clear window, in which it stays under 1 just above the plasmon, is looked for only where the plasmon lies under 5 eV.", "At 633 nm, by axis, ε is −0.75 + 11i across c and 0.77 + 13i along c.", "Between 0.5 and 5 eV, a small sphere of it in water absorbs with its most prominent peak at 2.07 eV, where its cross-section for each volume is 18 μm² per μm³ and ε is 1.4 + 9.7i for the polarisation that absorbs most. By 5 eV that cross-section has risen further, to 63. The sphere's plasmon needs ε₁ near −3.5 and a small ε₂.", "From 0.3 eV, the lowest energy that is looked at, to 1.04 eV, ε₁ is negative for one polarisation and positive for another, and that is the widest of several such stretches. But to count as hyperbolic it has to be larger in size than ε₂ in both, and no such range is 0.05 eV wide. Within that stretch it comes nearest at 0.52 eV, where ε is 21 + 44i across c and −16 + 63i along c.", "The remaining notes are on the crystal's structure and ground state.", "The magnetic order is undecided, since the lowest states are too close to rank with confidence. DFT often gives a metal weak moments that the real one lacks, so this one's may not be real."]}, "run_times": {"this_property": ["r²SCAN single point with independent-particle optics (9 atoms, 624 k-points, 135 bands, k·p interpolation between the k-points, spin-polarised): 3.9 min on 4 vCPUs (AMD EPYC)."]}}